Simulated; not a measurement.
{"film": "amorphous InGaZnO₄ of low density (5.53 g/cm³)", "defect": "one added H", "method": "Plane-wave PAW DFT in VASP 6.6.1, with the potentials In_d, Ga_d_GW, Zn, O and H, at 450 eV, in a periodic amorphous cell of about 72 metal atoms, made self-consistent at the one k-point (¼, ¼, ¼). Each run begins with a rough one in PBEsol, which in a charged cell gives a BRMIX warning, as it starts from neutral atoms. Every run is a single point at a structure that r²SCAN relaxed in our DFT code, in a cell that a learned potential had quenched. A defect's structure is a minimum from a search about one site. It needn't be the lowest there, nor its charge the stable one. The cell has one defect for about 100 O, and a uniform background cancels any charge. Its O are matched to the perfect film's by the least movement, which also names any vacant site, and a distance from the defect is from the nearest of that site and its H. r²SCAN and LAK are meta-GGAs, and HSE06 is a screened hybrid. A shift is a core electron's binding energy, as XPS sees it, less its element's mean in the perfect cell. An initial-state shift has no hole, and is that of the depth of r²SCAN's 1s level, for the metals too. A shift with the hole comes from the cost in total energy of taking an electron from one atom's O 1s, In 3d, Ga 2p or Zn 2p shell and out of the cell, while the valence electrons relax, without spin, and the atoms and the other core electrons are held. That cost less the 1s level's depth is set against its mean over eight O, or two atoms of that metal, drawn at random from the perfect cell, and the difference is added to the initial-state shift. A defect's cell is aligned with the perfect one on the levels of the half of the atoms that lie furthest from the defect. The atoms described are any hydroxyl's O, the nearest metal to any H on metal and, where electrons are trapped, the nearby metal or pair of metals whose spheres gain most s electrons in r²SCAN. Beside an H, those must also match the metals that hold the electrons in our DFT code. If that leaves no O or no metal, the most changed one is added, which is that within 4 Å whose 1s level the defect moves most, up or down. In, Ga and Zn count as bonded to O within 2.65, 2.35 and 2.5 Å, and to H within 2.45, 2.2 and 2.25, and H to O within 1.3.", "film's_making": "The film is modelled by 8 cubic, periodic and stoichiometric cells of 168 atoms, with no surface and no hydrogen of their own. A learned potential cooled each from a melt, at 10 K/ps from 1,900 to 700 K, in a swollen box that it then released, which left it less dense, with wider voids. r²SCAN relaxed the cells to zero pressure, though a cube keeps a shear stress of about 1 GPa, and aged them: it put a vacancy (neutral, and +2) or a proton at each O, or a hydride beside each metal atom, relaxed, undid that and relaxed again, and kept any form that was over 0.04 eV lower with no O–O or metal–metal bond. A wider search can still find lower ones. A sputtered or ALD film isn't made so, and its structure may differ.", "known_errors": "An initial-state shift can have the wrong sign beside a defect: in our first 450 or so defects, r²SCAN's hole added 0.4 to 1.0 eV at a hydroxyl, and took 0.3 to 1.0 eV from a metal with trapped electrons, 0.2 ± 0.1 from a hydride's metal and 0.1 ± 0.2 from an O beside a vacancy. Beside a charged defect that was alone, with no free carriers, the shifts would be roughly 0.2 eV higher for each positive charge and lower for each negative one, which can be 100% of them, and that isn't added. The few drawn atoms leave the zero of the shifts with a hole unsure by about 0.04 eV, or 8% of a shift of 0.5 eV. In five defects' cells, a cutoff of 600 eV or four k-points moved r²SCAN's shifts by at most 0.01 eV, or 2% of their mean size. Between gases, such shifts were within about 5% of those of PySCF with all electrons, though each metal had only two or three gases. No larger cell was tried, and no second code has repeated a film.", "lab_check": "Against hydroxyls' measured O 1s shifts in eight crystalline hydroxides and oxyhydroxides, r²SCAN's were 14% (0.16 eV) off on average, mostly too small, which passes our bar of 25%. LAK's and HSE06's were 12% off. In amorphous InGaZnO₄, ZnGa₂O₄ and ZnAl₂O₄, seven separations of O 1s from a metal's line, less the same in that metal's own oxide, were 92% (0.23 eV) off in r²SCAN, which misses that bar, though the sources themselves scatter by 0.1 to 0.3 eV. The shifts of metal–metal bonds in GaSe and InSe had the right sign and were 33% too small, but are too few for a test. No shift at a vacancy or a hydride was checked.", "series": "XPS shifts: added H atoms in amorphous InGaZnO₄ of low density (5.53 g/cm³)", "cell": {"name": "cell 3, site 129", "atoms_with_no_defect": "In24 Ga24 Zn24 O96", "side_Å": 13.13, "film's_density_g/cm³": 5.53}, "charge": "+1", "hydrogen_is": "a hydroxyl", "atoms_within_4_Å_of_the_defect_or_described_below,_by_their_numbers_in_this_cell,_xyz_in_Å": "H 168: 0.00 0.00 0.00; O 133: 0.62 -0.77 0.01; O 91: -0.87 1.46 -0.73; O 124: -0.16 0.62 2.13; In 10: 0.48 -1.39 2.08; Zn 57: 0.51 1.37 -2.16; In 21: 2.59 0.21 -0.24; Zn 67: 0.59 -1.85 -1.81; Ga 40: -2.67 0.82 -0.63; O 129: 1.93 -0.29 -2.24; Ga 29: 0.84 2.15 1.94; O 90: 2.45 1.74 1.22; O 98: -0.51 -1.04 -3.12; O 108: -1.67 -1.76 2.34; In 9: -2.09 0.26 2.77; Ga 27: -1.25 3.33 -0.29; O 115: 2.15 2.34 -1.64; O 117: -3.41 0.52 1.11; O 96: -3.19 -0.50 -1.70; O 136: 2.51 -0.73 2.55; O 101: 0.25 3.59 0.90; O 74: 1.46 -3.30 -1.04", "about_this_form": ["The film doesn't go back once this defect is undone, so its changes include a lasting rearrangement."], "atoms": [{"line": "O 1s of atom 133", "is": "a hydroxyl's O", "neighbours_(and_how_many_O_each_metal_has)": "Zn at 2.12 Å (4 O), In at 2.17 Å (5 O), In at 2.21 Å (6 O); H at 0.986 Å", "from_the_defect_Å": 0.99, "in_the_perfect_film": "Zn at 2.04 Å (5 O), Zn at 2.06 Å (4 O), In at 2.07 Å (5 O), In at 2.10 Å (5 O)", "moved_from_there_Å": 0.38, "initial-state_shift_in_r²SCAN_eV": 0.92, "of_which_the_change_from_the_perfect_film_eV": 0.73, "shift_with_the_hole_eV": {"r²SCAN": 1.43, "LAK": 1.55, "HSE06": 1.46}}, {"line": "In 3d of atom 10", "is": "the most changed metal within 4 Å", "neighbours": "O at 2.01, 2.11, 2.17, 2.19 and 2.20 Å; nearest metal In at 3.13 Å", "from_the_defect_Å": 2.55, "in_the_perfect_film": "O at 2.00, 2.08, 2.10, 2.15 and 2.61 Å; nearest metal In at 3.11 Å", "moved_from_there_Å": 0.35, "initial-state_shift_in_r²SCAN_eV": 0.23, "of_which_the_change_from_the_perfect_film_eV": -0.23, "shift_with_the_hole_eV": {"r²SCAN": 0.23, "LAK": 0.21, "HSE06": 0.25}}], "other_atoms_within_4_Å": {"columns": "the atom (and its neighbours), its distance from the defect in Å, its initial-state shift in r²SCAN, and the change in that from the perfect film, in eV", "rows": ["O 91 (Ga2Zn) 1.85 0.42 0.33", "O 124 (In2Ga) 2.22 -0.15 -0.17", "Zn 57 (4 O, was 5 O) 2.60 0.23 0.15", "In 21 (6 O, was 5 O) 2.61 0.33 0.12", "Zn 67 (4 O) 2.66 0.05 -0.21", "Ga 40 (4 O) 2.87 0.22 0.20", "O 129 (InGaZn2, was Ga2Zn3) 2.97 0.03 0.17", "Ga 29 (4 O) 3.02 -0.19 -0.06", "O 90 (In2Ga) 3.24 -0.05 0.02", "O 98 (GaZn2, was GaZn3) 3.32 -0.13 -0.31", "O 108 (In2Ga) 3.37 -0.25 -0.17", "In 9 (5 O) 3.48 -0.28 -0.18", "Ga 27 (5 O) 3.57 0.41 0.17", "O 115 (In2Zn3, was InZn3) 3.58 -0.12 0.01", "O 117 (InGaZn2) 3.62 0.48 0.07", "O 96 (GaZn2) 3.65 -0.11 -0.04", "O 136 (In2Zn, was In3Zn) 3.65 0.10 -0.13", "O 101 (Ga2Zn) 3.71 -0.05 -0.05", "O 74 (In2Zn) 3.76 -0.56 -0.10"]}, "initial-state_shifts_in_r²SCAN_of_the_cell's_95_O_other_than_a_hydroxyl's": {"mean_change_from_the_perfect_film_of_the_12_within_4_Å_eV": -0.03, "greatest_eV": {"here": 0.84, "at_the_same_sites_in_the_perfect_film": 0.8}, "number_over_+0.8_eV": {"here": 1, "at_the_same_sites_in_the_perfect_film": 1}}, "rough_addition_to_the_shifts_beside_the_defect_if_it_were_alone,_with_no_background_or_free_carriers,_as_a_point_charge_in_the_film's_calculated_static_permittivity_eV": 0.23, "mean_seconds_for_one_hole_on_16_vCPUs,_with_the_last_two_starting_from_r²SCAN's_orbitals": {"the start in PBEsol": 176, "r²SCAN": 274, "LAK": 321, "HSE06": 1652}, "run_times": ["r²SCAN ground state, with core levels and field gradients, in VASP, 2 runs (168 to 169 atoms): 464 to 896 s each on 16 vCPUs (AMD EPYC, Intel Xeon).", "single points with a core hole in r²SCAN, then LAK, then HSE06, in VASP, 2 runs (169 atoms): 2,391 to 2,458 s each on 16 vCPUs (Intel Xeon).", "LAK ground state, with core levels and field gradients, in VASP (169 atoms): 667 s on 16 vCPUs (Intel Xeon).", "HSE06 ground state, with core levels and field gradients, in VASP (169 atoms): 2,131 s on 16 vCPUs (Intel Xeon)."]}